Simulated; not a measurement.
{"formula": "BaCuAl6", "space_group": "P4/mmm", "property": "phonon-limited electrical resistivity", "method": {"name": "Harmonic phonons and their coupling to the electrons by linear response in r²SCAN, without spin–orbit coupling, and then the Boltzmann equation, whose result our own script scales to the converged plasma energy", "program": "dft", "known_error": "In our tests it gave 0.35 to 1.6 times the measured resistivities of 37 compounds, and typically 0.85 times."}, "notes": ["The mesh of phonons stands for a supercell 12 Å wide. The electrons' smearing of 0.4 eV, with which the phonons were calculated, can hide a weak charge-density wave. For the sums over the Fermi surface, the phonons and their coupling were interpolated onto a much denser mesh.", "The resistivity that is given without an axis is the inverse of the conductivity's mean over directions, the mean free path is a mean too, and the plasma energy a root mean square.", "In our tests on 20 superconductors, λ in r²SCAN was typically 1.5 times the value inferred from experiment."], "caution": "Some of these results are doubtful; see the notes after them.", "structure": {"cell": {"a": 4.412, "c": 8.372}, "sites": [["Ba", "1a", 0, 0, 0], ["Cu", "1b", 0, 0, 0.5], ["Al", "2h", 0.5, 0.5, 0.1587], ["Al", "4i", 0, 0.5, 0.3399]], "relaxed_in": "r²SCAN", "starting_structure": "a calculated one from the Alexandria database"}, "values": {"resistivity_300K_microohm_cm": 18, "resistivity_by_axis_300K_microohm_cm": {"a": 14, "c": 37}, "resistivity_rise_300K_percent_per_K": 0.38, "resistivity_77K_microohm_cm": 2.3, "resistivity_of_8nm_wire_along_best_of_three_axes_300K_microohm_cm": 34, "current_weighted_mean_free_path_300K_nm": 12, "drude_lifetime_300K_fs": 13, "electronic_thermal_conductivity_by_wiedemann_franz_300K_W_per_m_K": 42, "plasma_energy_eV": 4.6, "plasma_energy_by_axis_eV": {"a": 5.1, "c": 3.1}, "root_mean_square_fermi_speed_1e6_m_per_s": 0.72, "states_of_both_spins_at_fermi_level_per_eV_per_atom": 0.31, "electron_phonon_coupling_lambda": 0.34, "transport_electron_phonon_coupling": 0.35, "phonon_energy_below_which_half_of_the_transport_coupling_lies_meV": 22, "phonon_energy_below_which_half_of_the_resistivity_at_77K_lies_meV": 14}, "ground_state": {"method": "r²SCAN", "program": "dft", "energy_above_hull_meV_per_atom": 32, "magnetic_order": "none"}, "notes_on_the_results": {"notes": ["The density of states is averaged over much less than 0.1 eV, and a mean over that range differs from it.", "In μΩ cm, the resistivity is 1207 times the transport coupling, λ_tr, over the square of the plasma energy in eV, times 0.93 for how fully 300 K excites the phonons, and times 0.94 for the rest: the current favours the states that scatter least, and the bands change within kT of the Fermi level. The rise with temperature and the value at 77 K are by Ziman's formula, which at 77 K lay 10 to 80% above the full Boltzmann equation in our tests.", "The wire is a square one along a, the best of three directions at right angles, whose walls scatter every electron diffusely. Wires in other directions may differ: in our two tests on cubic metals, they gave up to 7% more in NiAl, and about twice as much in ReO₃.", "The mean free path isn't scaled to the converged plasma energy, and its convergence with the mesh for the Fermi surface wasn't checked. With an eighth of the points on the mesh for the Fermi surface, the resistivity comes out within 1%, and the wire's differs by under 1%. The density of states on the mesh for the Fermi surface is 4% above the converged one, so λ is probably about as much too high. The figure that is given for the states at the Fermi level is the converged one, and not the mesh's. The phonons' own mesh wasn't refined. At q = (0, 0, 0.5), q = (0.5, 0, 0.5) and q = (0.5, 0.5, 0.5) in the reciprocal axes of the cell that is given, where a distortion would double the primitive cell, the phonons are merely interpolated, so an instability there could be missed."]}, "run_times": {"this_property": ["r²SCAN single point, 2 runs (8 atoms): 9 s (75 k-points) and 15 s (512 k-points) on 4 vCPUs (Intel Xeon).", "r²SCAN relaxation (8 atoms, 216 k-points, 2 steps): 15 s on 4 vCPUs (Intel Xeon).", "r²SCAN DFPT electron–phonon coupling with its ground state, Boltzmann resistivity and Eliashberg equations (8 atoms, 216 k-points, 8-point q-mesh, 4,096-point fine k- and q-mesh): 52 min on 16 vCPUs (Intel Xeon).", "Together these used 14 vCPU-hours."]}}